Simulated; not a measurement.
{"formula": "CeZn11", "space_group": "I4_1/amd", "property": "a calculation that gave no result", "of": {"calculation": "a solute", "settings": {"element": "Cu", "on": "any", "vacancy": false}}, "method": {"name": "a solute, for the crystal as relaxed in r²SCAN", "program": "dft"}, "notes": ["The remaining notes are on the crystal's structure and ground state.", "r²SCAN leaves the 4f electron of trivalent Ce at the Fermi level, which can make an insulator a metal. A partly filled 4f shell has several states in r²SCAN, and a calculation can end in one that is up to 0.1 eV per atom above the lowest.", "r²SCAN can give a metal moments that are too large, or that the real one lacks, and can choose the wrong order."], "caution": "Some of these results are doubtful; see the notes after them.", "structure": {"origin_choice": 2, "cell": {"a": 10.504, "c": 6.777}, "sites": [["Ce", "4a", 0, 0.75, 0.125], ["Zn", "4b", 0, 0.25, 0.375], ["Zn", "8d", 0, 0, 0.5], ["Zn", "32i", 0.1223, 0.0445, 0.1786]], "relaxed_in": "r²SCAN", "starting_structure": "a measured one from the Crystallography Open Database"}, "ground_state": {"method": "r²SCAN", "program": "dft", "energy_above_hull_meV_per_atom": 0, "magnetic_order": "antiferromagnetic"}, "notes_on_the_results": {"notes": ["Those differ slightly, which adds to the error of any difference between the runs, and can by itself fail a check.", "It was stopped before it finished.", "The remaining notes are on the crystal's structure and ground state.", "Learned potentials relaxed some other structures of this formula and put them higher, and DFT didn't calculate them, so one may still be lower."]}, "run_times": {"this_calculation": ["Choice of a supercell: 3 s on 16 vCPUs (Intel Xeon).", "r²SCAN single point, with its SCF unconverged, 5 runs (spin-polarised): from 23 min to 1.7 h (both of those: 96 atoms, 18 k-points) on 16 vCPUs, summing to 4.6 h.", "r²SCAN single point, with its SCF unconverged (96 atoms, 96 k-points, spin-polarised): 78 min on 32 vCPUs (AMD EPYC).", "r²SCAN single point, 5 runs (spin-polarised): from 18 min (48 atoms, 192 k-points) to 4.6 h (96 atoms, 18 k-points) on 32 vCPUs, summing to 10 h.", "r²SCAN single point, 2 runs (96 atoms, 18 k-points, spin-polarised): 83 min to 1.8 h each on 16 vCPUs (Intel Xeon).", "r²SCAN relaxation in a fixed cell, with its SCF unconverged, 3 runs (96 atoms, 18 k-points, spin-polarised): 44 min to 2.3 h each on 16 vCPUs, summing to 4.7 h.", "r²SCAN relaxation in a fixed cell, 15 runs (96 atoms, 18 k-points, spin-polarised): from 4.9 min to 22 min (both of those: 4 steps) on 16 vCPUs, summing to 4.1 h.", "r²SCAN relaxation in a fixed cell, 2 runs (96 atoms, 18 k-points, spin-polarised, 4 steps): 73 to 97 min each on 16 vCPUs (Intel Xeon).", "r²SCAN relaxation in a fixed cell, 2 runs (96 atoms, 18 k-points, spin-polarised): 4.3 h (4 steps) and 5.0 h (5 steps) on 32 vCPUs (Intel Xeon).", "r²SCAN single point, 11 runs (96 atoms, spin-polarised): from 3.8 min (18 k-points) to 35 min (96 k-points) on 16 vCPUs, summing to 2.3 h.", "r²SCAN single point, 4 runs (96 atoms, 96 k-points, spin-polarised): 28 to 33 min each on 32 vCPUs (Intel Xeon), summing to 2.0 h.", "r²SCAN relaxation in a fixed cell, out of memory (96 atoms, 18 k-points, spin-polarised): 9 s on 32 vCPUs (Intel Xeon).", "r²SCAN single point, out of memory (96 atoms, 96 k-points, spin-polarised): 2 s on 32 vCPUs (AMD EPYC).", "Together these used 1077 vCPU-hours."]}}